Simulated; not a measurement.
{"formula": "ZrNbAl4", "space_group": "F-43m", "property": "optical response and colour of a metal", "method": {"name": "r²SCAN", "program": "dft", "known_error": "In our tests on 21 metals, its reflectance near 633 nm missed the measured one by 4 percentage points in the median, but by 19 to 28 in copper, TiN and AuAl₂, and in an earlier test by 38 in VN."}, "notes": ["The spectrum is that of independent particles, without local fields or spin–orbit coupling. The free electrons' damping isn't calculated, but taken as 0.1 eV. The transitions between bands are smeared by 0.1 eV, and their lifetimes, which would smooth peaks and dips, are left out.", "A reflectance is a flat surface's at normal incidence, and the colour is that of its mirror reflection in daylight. They and ε are means over polarisations. The film is free-standing and has that mean ε, and the sunlight is AM1.5G. The sphere is far smaller than the wavelength, and a value for a range is a mean over photon energy. The dip is the lowest clear local minimum from 390 to 750 nm, and its place is only rough.", "The lowest plasmon is taken as the first energy at which ε₁ rises through zero with an ε₂ under 2, or under 5 if that zero is sharp. The strongest peak of energy loss can lie far higher. Over 8 eV ε₁ often grazes zero, so the plasmon can be many eV wide, and another zero could have counted. Its energy hasn't been tested against measurement."], "structure": {"cell": {"a": 7.363}, "sites": [["Zr", "4a", 0, 0, 0], ["Nb", "4c", 0.25, 0.25, 0.25], ["Al", "16e", 0.6252, 0.6252, 0.6252]], "relaxed_in": "r²SCAN", "starting_structure": "a calculated one from the Alexandria database"}, "values": {"unscreened_plasma_energy_of_free_electrons_eV": 3.96, "lowest_plasmon_eV": 17.1, "interband_onset_eV": null, "reflectance_percent": {"450 nm": 52, "550 nm": 50, "633 nm": 55, "650 nm": 54}, "permittivity_at_633_nm": {"ε1": 6.8, "ε2": 26}, "dip_in_reflectance": {"wavelength_nm": 730, "reflectance_percent": 48}, "interband_ε2": {"0.5 eV": 80, "0.75 eV": 37, "1 eV": 28, "1.25 eV": 21, "1.5 eV": 20, "2 eV": 25, "3 eV": 21, "5 eV": 12}, "colour_CIELAB": {"L*": 77, "a*": 2, "b*": 0, "C*": 2}, "sunlight_absorbed_by_an_opaque_piece_percent": 45, "daylight_through_a_10_nm_film_percent": 20, "absorption_of_a_small_sphere_in_water_um2_per_um3": {"400 to 700 nm": 11, "700 to 1350 nm": 5.6}, "mean_interband_ε2_from_800_to_2500_nm": 34}, "ground_state": {"method": "r²SCAN", "program": "dft", "energy_above_hull_meV_per_atom": 55, "magnetic_order": "none"}, "notes_on_the_results": {"notes": ["The mean ε₁ first rises through zero at 1.22 eV, but with an ε₂ of 22 that is too damped to count as a plasmon. The lowest zero that is sharp, or has little loss, is the plasmon at 17.10 eV.", "Up to 8 eV, the mean ε₂ of the transitions between bands has local peaks of 79 at 0.5 eV and 26 at 2.0 eV. It is already over 1 at 0.3 eV, the lowest energy that is looked at, so no onset is given. A clear window, in which it stays under 1 just above the plasmon, is looked for only where the plasmon lies under 5 eV.", "The absorption of a small sphere of it in water has no strong, clear peak between 0.5 and 5 eV, but rises to 45 μm² per μm³ by 5 eV. The sphere's plasmon needs ε₁ near −3.5 and a small ε₂."]}, "run_times": {"this_property": ["r²SCAN single point with independent-particle optics (6 atoms, 9×9×9 k-mesh, 61 bands, k·p interpolation between the k-points): 29 s on 4 vCPUs (AMD EPYC)."]}}